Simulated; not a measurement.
{"formula": "Na8TiAs4", "space_group": "Fd-3m", "property": "effective masses", "method": {"name": "r²SCAN without spin–orbit coupling or phonons, as the bare bands' conductivity masses, averaged over each edge's carriers at 300 K", "program": "The DFT code and BoltzTraP2 26.3.1", "known_error": "We have no test on bands as narrow as its electrons', whose masses depend strongly on the functional, and whose real carriers often hop as small polarons, while in our tests the holes' masses of nine semiconductors were 13% off HSE06's."}, "notes": ["The distance to the next band is the least at one k-point, among the states within 0.1 eV of the edge.", "Spin–orbit coupling splits a degenerate valence top, and in our tests on nine cubic crystals made the holes' density-of-states mass 1.8 times lighter.", "Coordinates of k are in the reciprocal axes of the conventional cell.", "The remaining notes are on the crystal's structure and ground state.", "The gap in r²SCAN is typically 20 to 30% too narrow, by our tests."], "caution": "Some of these results are doubtful; see the notes after them.", "values": {"electron_mass_mₑ": 6.8, "electron_density_of_states_mass_mₑ": 13, "effective_density_of_conduction_states_at_300_K_per_cm3": 1.2e+21, "conduction_bottom_at": "near k = (0.67, 0.67, 0.03)", "distance_to_the_next_conduction_band_eV": 0.0, "hole_mass_mₑ": 1.4, "hole_density_of_states_mass_mₑ": 2.7, "effective_density_of_valence_states_at_300_K_per_cm3": 1.1e+20, "valence_top_at": "Γ", "distance_to_the_next_valence_band_eV": 0.0}, "structure": {"origin_choice": 2, "cell": {"a": 13.717}, "sites": [["Na", "16c", 0, 0, 0], ["Na", "48f", 0.4039, 0.125, 0.125], ["Ti", "8a", 0.125, 0.125, 0.125], ["As", "32e", 0.23, 0.23, 0.23]], "relaxed_in": "r²SCAN", "starting_structure": "a calculated one from the Materials Project"}, "ground_state": {"method": "r²SCAN", "program": "dft", "energy_above_hull_meV_per_atom": 0, "magnetic_order": "none"}, "notes_on_the_results": {"notes": ["Three bands meet at the valence top.", "HSE06 puts the conduction bottom at Γ, so the electrons' masses may differ from these."]}, "run_times": {"this_property": ["r²SCAN single point with band energies, 3 runs (26 atoms, 16 k-points): from 10 s (bands at 1 k-point) to 14 s (bands at 6 k-points) on 4 vCPUs (AMD EPYC), summing to 38 s.", "r²SCAN single point with band energies, 4 runs (26 atoms, 16 k-points): from 17 s (bands at 55 k-points) to 2.2 min (bands at 320 k-points) on 16 vCPUs, summing to 4.3 min.", "BoltzTraP2, band interpolation and Boltzmann transport (26 atoms, 11 bands, 108 irreducible k-points): 8 s on 4 vCPUs (AMD EPYC).", "Together these used 72 vCPU-minutes."]}}